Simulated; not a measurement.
{"formula": "Cu2InGaO4", "space_group": "P-3m1", "property": "point defect", "of": {"defect": "Mg on Ga's site"}, "method": {"name": "r²SCAN supercell at one k-point, searched from several starting structures in PBEsol, relaxed in VASP, given its energies by single points in our DFT code, corrected for its size, and set against HSE06's band edges", "program": "VASP 6.6.1 for the supercells' structures, with our DFT code for their energies, our DFT code for the band edges and the permittivity, and pydefect 0.10.1 for the correction", "known_error": "Twenty-four acceptors' levels were 0.26 eV from measured ones on average, and mostly too deep; formation energies were 0.5 eV off for Schottky and Frenkel pairs, nearly all in halides, and a like calculation of neutral oxygen vacancies was 0.8 eV off. All those tests but the oxygen vacancies' had VASP's energies for the supercells, and not our DFT code's. The cells weren't relaxed again in our DFT code, which would usually change the energies only slightly."}, "notes": ["Charges from +1 to −1 were calculated, in a supercell of 96 atoms whose images lie 10.9 Å apart. There, at one mean-value k-point, away from Γ, VASP relaxed eight defect structures with PBEsol, and then, with r²SCAN, the best at each charge that the defect held. A relaxation stops, often at its first step in the second functional, once it is predicted to gain under 4 meV more in the first or 8 meV in the second, and that gain is counted. One that runs out of steps may have up to 50 meV left. The size correction (after Kumagai and Oba) uses a static permittivity of 6.7 to 11.0 by axis.", "Only the nearest neighbours are listed, so longer bonds may be left out.", "The remaining notes are on the crystal's structure and ground state.", "r²SCAN binds monovalent Cu in oxides too weakly against divalent Cu and the metal, by about 0.1 eV for each Cu atom in our test against measurement. So it makes Cu₂O unstable against CuO and Cu, though the real one is stable.", "r²SCAN puts Cu's and Ag's filled d levels too high, so such a compound's gap is typically 0.8 to 1.5 eV too narrow, and can close."], "caution": "Some of these results are doubtful; see the notes after them.", "structure": {"cell": {"a": 3.132, "c": 11.548}, "sites": [["Cu", "2d", "1/3", "2/3", 0.2584], ["In", "1a", 0, 0, 0], ["Ga", "1b", 0, 0, 0.5], ["O", "2d", "1/3", "2/3", 0.0992], ["O", "2d", "1/3", "2/3", 0.4177]], "relaxed_in": "r²SCAN", "starting_structure": "a calculated one from the Open Quantum Materials Database"}, "values": {"host_band_gap_eV": 1.86, "stable_charges": [0, -1], "further_charges_may_be_stable": true, "transition_levels": [{"charges": "0/-1", "above_valence_band_eV": null, "below_conduction_band_eV": null}], "formation_energy_with_fermi_level_at_valence_band_top_eV": {"0": null, "-1": 0.94}, "formation_energy_with_fermi_level_in_mid_gap_eV": 0.01, "growth_for_these_energies": {"favours_the_defect": "most", "chemical_potentials_from_elements_at_0_K_eV": {"Mg": -4.67, "Ga": -2.95}, "in_equilibrium_with": ["the phases into which the crystal would decompose, in its place", "elemental Cu", "solid CuO from the Materials Project", "solid CuGaO₂ from the Materials Project", "solid MgGa₂O₄ from OQMD"]}}, "ground_state": {"method": "r²SCAN", "program": "our DFT code", "energy_above_hull_meV_per_atom": 66, "magnetic_order": "none"}, "notes_on_the_results": {"notes": ["Aligned by the mean electrostatic potential, HSE06's valence-band top lies 0.80 eV below r²SCAN's, and its conduction-band bottom 0.24 eV above r²SCAN's, whose gap is 0.83 eV with the supercell's settings. Unless it is said below, a deep level stays put while those edges move, so its depth changes by that edge's shift.", "The formation energies and levels are from single points in our DFT code with r²SCAN, at the same k-point, on the structures that VASP relaxed: the perfect cell's and the defect's at a charge of −1. The elements' energies are our DFT code's too, as the chemical potentials are. The structures, the spins, the orbitals that decide which states count, the trapped hole's binding and the band masses are VASP's. So are r²SCAN's own gap and band edges above.", "The level (0/−1) isn't settled: at a charge of 0, the search for a trapped hole found only one that has at most a quarter of its orbital on any one atom, and whose depth this method can't give. Such a carrier can still be a small polaron that one atom shares with its neighbours. By r²SCAN or r²SCAN+rVV10, with the self-interaction taken out, most that we examined had over two thirds of their orbital on seven atoms. It isn't known whether the defect can turn positive.", "At a charge of −1, it has 6 O at 2.12 Å, where Ga had 6 O at 2.04 Å.", "These energies put the crystal 66 meV per atom above its competing phases of other formulas, so it is taken as level with them, which narrows the chemical potentials' range or fixes them.", "These further numbers aren't settled. At a charge of 0 the search for a trapped hole found one that is bound by 0.46 eV, but only 21% of it lies on its leading atom. The distortion that traps the hole costs 0.25 eV, so that its light would peak at 1.15 eV.", "These numbers aren't settled, and are only for information. With the Fermi level at the valence-band top, the formation energy came out at 0.69 eV or less at a charge of 0. A bound isn't a run's energy, but that of the next charge with a weakly bound carrier added.", "O₂ is taken as no richer than at 1000 K and 1 bar, and all else is at 0 K. With the Fermi level less than 0.92 eV below the conduction-band bottom its energy is below zero, so it would form until it had pushed the Fermi level back. No growth is in equilibrium with so unstable a crystal. Its own atoms' chemical potentials are on average 0.07 eV higher than those that are used, and one element's may be many times that, which would shift the formation energies, but not the levels."]}, "run_times": {"this_property": ["Our DFT code, r²SCAN single point, 3 runs: from 7 s (8 atoms, 144 k-points) to 61 s (96 atoms, 1 k-point, charged cell) on 4 vCPUs (Intel Xeon), summing to 1.8 min.", "Our DFT code, HSE06 single point with band energies (8 atoms, 225 k-points, bands at 3 k-points): 48 s on 16 vCPUs (AMD EPYC).", "Our DFT code, r²SCAN single point with band energies (8 atoms, 225 k-points, bands at 4 k-points): 7 s on 4 vCPUs (AMD EPYC).", "Our DFT code, r²SCAN DFPT Γ-point phonons, permittivity and Born charges with their ground state (8 atoms, 225 k-points, further k-points of its own for the field's response): 33 s on 16 vCPUs (AMD EPYC).", "pydefect, finite-size charge corrections, 10 runs: 2 to 3 s each on 4 vCPUs, summing to 25 s.", "Its runs, timed or not, include those on the perfect crystal, and any on an element, but not those behind its hull of competing phases."]}}